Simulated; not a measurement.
{"formula": "YAu2Zn4", "space_group": "P4_2/mnm", "property": "Bader charges", "method": {"name": "r²SCAN, with Bader's analysis of the density", "program": "our DFT code", "known_error": "In our tests on over 100 crystals, our DFT code's and VASP's mean charges of an element differed by 0.01 e in the median, and by about 0.3 e at most, in perchlorates, where our DFT code's match a calculation with all the electrons."}, "notes": ["A Bader charge is not an oxidation state: in a salt it's usually smaller, and in an alloy it also counts how the atoms share the space.", "Our own script averages the atoms' charges, and gives any maximum of the density on a bond between two like atoms of a non-metal or metalloid to those atoms.", "Electrons between the atoms, as in an electride, count as an atom's unless the density has a maximum there.", "The values leave out spin–orbit coupling."], "values": {"mean_charges_e": {"Y": 1.8, "Au": -1.34, "Zn": 0.22}, "mean_basin_volumes_Å3": {"Y": 15.9, "Au": 25.3, "Zn": 14.2}}, "structure": {"cell": {"a": 7.6, "c": 4.263}, "sites": [["Y", "2a", 0, 0, 0], ["Au", "4f", 0.2915, 0.2915, 0], ["Zn", "8i", 0.1455, 0.5971, 0]], "relaxed_in": "r²SCAN", "starting_structure": "a calculated one from the Alexandria database"}, "ground_state": {"method": "r²SCAN", "program": "our DFT code", "energy_above_hull_meV_per_atom": 19, "magnetic_order": "none"}, "run_times": {"this_property": ["Our DFT code, r²SCAN single point with Bader charges (14 atoms, 350 k-points): 45 s on 4 vCPUs (AMD EPYC)."]}}